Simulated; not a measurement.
{"formula": "Rb2NaTiF6", "space_group": "Immm", "property": "refractive index and optical absorption", "method": {"name": "r²SCAN+U by independent particles, moved to HSE06's gap, without excitons, local fields, phonons or spin–orbit coupling", "program": "dft", "known_error": "We have no test on magnets, and in our tests on 54 other crystals with direct gaps over 1.2 eV, it missed the refractive index measured below the gap by 3% on average."}, "notes": ["In a magnet one shift for all transitions is crude, and those within an ion's own shell, which colour many such crystals, are missing.", "The onsets share the error of HSE06's gap. In our tests on 44 magnetic insulators of 3d metals, HSE06 missed the measured gap, mostly an edge of absorption, by 0.7 eV on average, and was usually too wide.", "Coordinates of k are in the reciprocal axes of the conventional cell.", "The remaining notes are on the crystal's structure and ground state.", "In our tests on five chlorides and bromides, the gap in r²SCAN with a U was up to 1.5 eV too narrow. We have tested no fluoride, whose gap may be several eV too narrow.", "r²SCAN+U can choose the wrong magnetic order, or give one to a crystal that really has none.", "A U can give moments to a compound with one d electron that really has none, as it does the metal SrVO₃, and VO₂, whose ions really pair.", "With a U, an order of the d orbitals can distort a crystal far more than it really does."], "caution": "Some of these results are doubtful; see the notes after them.", "values": {"refractive_index_at_long_wavelengths": 1.47, "electronic_permittivity": 2.17, "refractive_index_at_589_nm": 1.48, "birefringence_at_long_wavelengths": 0.007, "birefringence_at_589_nm": 0.007, "abbe_number": 82, "onset_of_direct_absorption_at_1_per_μm_eV": 8.0, "onset_above_band_gap_eV": 4.75, "onset_of_direct_absorption_at_10_per_μm_eV": 8.21, "direct_absorption_at_589_nm_per_μm": 0, "efficiency_of_an_ideal_solar_cell_0.5_μm_thick_by_direct_absorption_percent": 0.2}, "structure": {"cell": {"a": 5.943, "b": 6.047, "c": 8.558}, "sites": [["Rb", "4i", 0, 0, 0.2512], ["Na", "2b", 0, 0.5, 0.5], ["Ti", "2d", 0.5, 0, 0.5], ["F", "4j", 0.5, 0, 0.2653], ["F", "8n", 0.2294, 0.2649, 0]], "relaxed_in": "r²SCAN+U (U = 1.4 eV on Ti)", "starting_structure": "a calculated one from the Materials Project"}, "ground_state": {"method": "r²SCAN+U", "program": "dft", "energy_above_hull_meV_per_atom": 0, "magnetic_order": "ferromagnetic", "kind_of_order_is_decided_in_this_method": false}, "notes_on_the_results": {"notes": ["Every transition is moved up by 1.29 eV, which makes the least direct gap 3.26 eV, as in HSE06. That is also its band gap, to within 0.02 eV.", "The transition across r²SCAN+U's least direct gap, at the zone-boundary point k = (0, 0, 1), is forbidden or nearly so: its Kane energy 2|p|²/m is under 0.01 eV. No transition at that point up to 3.0 eV higher has a mean Kane energy of 1 eV.", "Direct absorption that is under 1 per μm, but can still matter in a thick piece, begins at the least direct gap of 3.26 eV.", "Some polarisation reaches 1 per μm at 3.38 eV, but from 3.41 to 7.93 eV none does, and only at 8.09 eV do they all. By axis, it is first reached at 7.98 eV along a, 8.09 eV along b and 3.38 eV along c. In between, the strongest absorption falls back to 0.00 per μm, at 3.58 eV.", "Up to 10 eV, the mean ε₂, smoothed, has peaks of 1.1 at 8.5 eV and 1.1 at 9.2 eV.", "A weaker band lies below the main absorption, and the onset at 1 per μm may be either's.", "The remaining notes are on the crystal's structure and ground state.", "The crystal's relaxation began in space group Fm-3m with 10 atoms in the primitive cell, and didn't keep that symmetry.", "The magnetic order is undecided, since the lowest states are too close to rank with confidence.", "The gap depends on the order: in r²SCAN+U and on the same k-points, another state, with opposed spins and no net moment, has a gap that is 0.05 eV wider."]}, "run_times": {"this_property": ["HSE06 single point with band energies (10 atoms, 48 k-points, bands at 3 k-points, spin-polarised): 23 s on 16 vCPUs (AMD EPYC).", "r²SCAN+U single point with independent-particle optics, 2 runs (10 atoms, 288 k-points, spin-polarised): 34 s (1 k-point for the optics, 21 empty bands) and 6.1 min (38 empty bands) on 4 vCPUs (AMD EPYC).", "Together these used 33 vCPU-minutes."]}}